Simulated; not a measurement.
{"formula": "Y4GeAs2", "space_group": "I-42d", "property": "electric field gradients and quadrupole couplings", "method": {"name": "r²SCAN", "program": "dft", "known_error": "In our tests on 74 crystals, none a known magnet or with a U, 83 quadrupole couplings lay typically 10% from the measured ones, but small ones can be far off, and in four salts with nearly degenerate d orbitals Fe's Mössbauer splittings were mostly 1.6 to 3 times too large."}, "notes": ["The gradients are for atoms at rest. Vzz is the tensor's principal value of largest size. A coupling is the size of eQVzz/h, for the isotope's tabulated quadrupole moment Q (Stone, IAEA, INDC(NDS)-0833, 2021).", "The gradients are those of the magnetic state, whose order, uneven filling of the orbitals or slight distortion can give a site a gradient or an asymmetry that the structure's symmetry forbids. Where it makes a site's atoms differ, the largest is given. An NQR line leaves out the hyperfine field of that order, which would split it."], "caution": "Some of these results are doubtful; see the notes after them.", "structure": {"cell": {"a": 8.774, "c": 8.754}, "sites": [["Y", "16e", 0.0644, 0.1839, 0.3085], ["Ge", "4a", 0, 0, 0], ["As", "8d", 0.3755, 0.25, 0.125]], "relaxed_in": "r²SCAN", "starting_structure": "a calculated one from the Alexandria database"}, "values": {"sites": {"Y": {"Vzz_1e21_V_per_m2": 1.58, "asymmetry": 0.97}, "Ge": {"Vzz_1e21_V_per_m2": 5.26, "asymmetry": 0.0, "isotope": "73Ge", "quadrupole_coupling_size_MHz": 24.9, "highest_NQR_line_MHz": 4.15}, "As": {"Vzz_1e21_V_per_m2": 8.05, "asymmetry": 0.11, "Vzz_axis": "at right angles to c", "isotope": "75As", "quadrupole_coupling_size_MHz": 60.5, "highest_NQR_line_MHz": 30.3}}}, "ground_state": {"method": "r²SCAN", "program": "dft", "energy_above_hull_meV_per_atom": 85, "magnetic_order": "ferromagnetic"}, "notes_on_the_results": {"notes": ["Among the atoms of As, Vzz lies along 2 different directions.", "By Löwdin's projections, As's p orbital along the axis of Vzz holds 1.29 electrons, and the two across it 1.35 each on average. These counts move charge from anions to cations, so they compare only between sites with like neighbours, and to about 0.03 electron. In our tests an imbalance of under 0.2 electron followed the gradient poorly.", "At Y and Ge, a coarser mesh of k-points may change the gradient by up to a quarter, or by 0.04 × 10²¹ V/m² where it is small.", "Where the asymmetry is near 1, Vzz's sign and axis say little.", "The remaining notes are on the crystal's structure and ground state.", "DFT often gives a metal weak moments that the real one lacks, so this one's may not be real."]}, "run_times": {"this_property": ["r²SCAN single point with electric field gradients, 2 runs (14 atoms, spin-polarised): 80 s (256 k-points) and 2.3 min (576 k-points) on 16 vCPUs (Intel Xeon).", "r²SCAN single point (14 atoms, 256 k-points, spin-polarised): 82 s on 16 vCPUs (Intel Xeon).", "Together these used 80 vCPU-minutes."]}}